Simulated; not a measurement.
{"formula": "CaAu2GeSe2S2", "space_group": "C2", "property": "effective masses", "method": {"name": "r²SCAN+rVV10 without spin–orbit coupling or phonons, as the bare bands' conductivity masses, averaged over each edge's carriers at 300 K", "program": "The DFT code and BoltzTraP2 26.3.1", "known_error": "In our tests against HSE06 with spin–orbit coupling, r²SCAN's mean masses were 8% off for the electrons of 12 semiconductors and 13% off for the holes of nine, which were mostly too light."}, "notes": ["The layers lie in the bc plane.", "A carrier's mass is the harmonic mean over directions.", "The distance to the next band is the least at one k-point, among the states within 0.1 eV of the edge.", "Spin–orbit coupling on its heavy atoms can change the masses markedly.", "Coordinates of k are in the reciprocal axes of the conventional cell.", "The remaining notes are on the crystal's structure and ground state.", "The gap in r²SCAN+rVV10 is typically 20 to 30% too narrow, by our tests."], "structure": {"cell": {"a": 10.697, "b": 7.042, "c": 6.424, "beta": 125.86}, "sites": [["Ca", "2a", 0, 0, 0], ["Au", "2b", 0, 0.287, 0.5], ["Au", "2b", 0, 0.7168, 0.5], ["Ge", "2a", 0, 0.513, 0], ["Se", "4c", 0.1667, 0.3127, 0.9663], ["S", "4c", 0.1487, 0.7007, 0.3454]], "relaxed_in": "r²SCAN+rVV10", "starting_structure": "a calculated one from the Open Quantum Materials Database"}, "values": {"electron_mass_mₑ": 0.32, "electron_masses_by_direction_mₑ": {"along b": 0.24, "along c": 0.27, "normal to the bc plane": 0.6}, "electron_mass_within_layers_mₑ": 0.26, "electron_density_of_states_mass_mₑ": 0.33, "effective_density_of_conduction_states_at_300_K_per_cm3": 4.8e+18, "conduction_bottom_at": "Γ", "distance_to_the_next_conduction_band_eV": 1.33, "hole_mass_mₑ": 0.6, "hole_masses_by_direction_mₑ": {"along b": 0.39, "at 7° from the normal to the bc plane": 0.52, "at 7° from c": 2.1}, "hole_mass_within_layers_mₑ": 0.65, "hole_density_of_states_mass_mₑ": 0.77, "effective_density_of_valence_states_at_300_K_per_cm3": 1.7e+19, "valence_top_at": "zone-boundary point k = (1, 0, 0)", "distance_to_the_next_valence_band_eV": 0.67}, "ground_state": {"method": "r²SCAN+rVV10", "program": "dft", "energy_above_hull_meV_per_atom": 89, "magnetic_order": "none"}, "run_times": {"this_property": ["r²SCAN+rVV10 single point with band energies, 5 runs (8 atoms, 48 k-points): from 9 s (bands at 88 k-points) to 27 s (bands at 320 k-points) on 16 vCPUs (AMD EPYC), summing to 91 s.", "BoltzTraP2, band interpolation and Boltzmann transport (8 atoms, 2 bands, 498 irreducible k-points): 5 s on 4 vCPUs (AMD EPYC).", "Together these used 25 vCPU-minutes."]}}